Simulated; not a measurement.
{"formula": "Sc3Ir2PdAl3", "space_group": "P-62m", "property": "orbital make-up of the electronic states", "method": {"name": "r²SCAN, with Löwdin's projections of the states", "program": "our DFT code", "known_error": "In our tests on 61 crystals, our DFT code and VASP agreed within 0.05 eV on a centre and 1 point on a share nine times in ten, but another choice of orbitals often changes a share by 10 to 60% of itself, and typically moves a centre by 0.1 eV, or by 0.3 for an early metal's d and 0.7 for a metal's p."}, "notes": ["Our DFT code projects the states on free atoms' orbitals, made orthogonal by Löwdin's method, and our own script averages over energy, so counts and shares are approximate.", "A shell's centre is the mean energy of the middle 80% of its filled states, over all its element's atoms, and its marks are the means around their 10% and 90% points. Its count includes its share of the bonds, so a formally empty shell has one too.", "Energies are from the Fermi level, and states are counted down to −12 eV, or −17 for Sc 3d and Al 3p. A shell may have gaps between its marks, so its centre is a mean and needn't be a level. Weight in a distant band can pull a mark far out, and the centre too.", "Densities of states are of both spins, and are converged to about 5%, except beside narrow peaks and in dips. Those at the Fermi level are averaged over about 0.1 eV, so beside a steep edge they take in its tail.", "The rest of the states lies in shells that aren't named, such as most elements' outer s, or in no orbital, as between the atoms. Most metals' empty p shells aren't projected on, so their neighbours' counts and shares take in part of that weight.", "The d shell of Sc is wide enough to take in part of the neighbours' states, so its weight in the filled states and at the Fermi level can be too high.", "These states are calculated without spin–orbit coupling, which would split Ir 5d."], "structure": {"cell": {"a": 6.827, "c": 3.828}, "sites": [["Sc", "3f", 0.4153, 0, 0], ["Ir", "2d", "1/3", "2/3", 0.5], ["Pd", "1a", 0, 0, 0], ["Al", "3g", 0.7485, 0, 0.5]], "relaxed_in": "r²SCAN", "starting_structure": "a calculated one from the Open Quantum Materials Database"}, "values": {"filled_shells": {"Sc 3d": {"electrons_per_atom": 1.8, "centre_eV": -2.47, "lower_mark_eV": -5.1, "upper_mark_eV": -0.2}, "Ir 5d": {"electrons_per_atom": 8.2, "centre_eV": -2.92, "lower_mark_eV": -4.2, "upper_mark_eV": -1.5}, "Pd 4d": {"electrons_per_atom": 9.3, "centre_eV": -4.26, "lower_mark_eV": -5.5, "upper_mark_eV": -3.0}, "Al 3p": {"electrons_per_atom": 2.3, "centre_eV": -3.27, "lower_mark_eV": -6.3, "upper_mark_eV": -0.4}}, "states_at_the_fermi_level_per_eV_per_atom": 0.6, "mean_states_per_eV_per_atom_in_ranges_from_the_fermi_level": {"−1.5 to 0 eV": 0.45, "−0.3 to 0 eV": 0.58, "0 to 0.3 eV": 0.65, "0 to 1.5 eV": 0.56}, "shares_at_the_fermi_level_percent": {"Sc 3d": 43, "Al 3p": 25, "Ir 5d": 14, "Pd 4d": 3, "the rest": 15}, "states_at_the_fermi_level_per_eV_per_atom_of_its_element": {"Sc 3d": 0.77, "Ir 5d": 0.39, "Pd 4d": 0.15, "Al 3p": 0.45}}, "ground_state": {"method": "r²SCAN", "program": "our DFT code", "energy_above_hull_meV_per_atom": 81, "magnetic_order": "none"}, "notes_on_the_results": {"notes": ["Within 1.5 eV of the Fermi level the density of states, per eV and atom and averaged over about 0.1 eV, is highest (0.68) at +0.55 eV. It stays above half of that from −0.93 to +1.43 eV. Within 1.5 eV of the Fermi level it is lowest (0.20) at −1.15 eV."]}, "run_times": {"this_property": ["Our DFT code, r²SCAN single point with density of states (9 atoms, 324 k-points, 2,057-point k-mesh for the density of states): 58 s on 4 vCPUs (AMD EPYC)."]}}